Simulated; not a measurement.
{"formula": "Gd5Y3O12", "space_group": "I2_12_12_1", "property": "surface energy and band edges", "of": {"face": "(1 1 1)", "terminations": ["3 O, with 3 O at 0.22 Å and 3 O at 0.39 Å beneath it as cut", "3 O, with 3 O at 0.24 Å and 3 O at 0.39 Å beneath it as cut"]}, "method": {"name": "r²SCAN on a slab, with HSE06 for the band edges that are marked so", "program": "dft", "known_error": "Magnets with a gap are untested, and on ten faces of other crystals ionisation energies were on average 0.8 eV too low in r²SCAN and 0.4 eV off in HSE06, and up to 1.7 and 1.1 too low."}, "notes": ["The slab was started in the crystal's magnetic order, and no other was tried at the face.", "The band edges are the crystal's own, and leave out the face's states in the gap, which either side may hold.", "The moments are sizes, for each element's outermost atoms, however deep those lie. Each is within a sphere whose radius is about 0.4 of its atom's shortest bond, so a change in that bond at the face changes the value by that alone.", "The cut breaks 7.5 Gd–O (2.28 to 2.37 Å) and 4.5 Y–O (2.26 to 2.34 Å) bonds per nm², for the two new faces together.", "The slab's two sides differ, so its energy and stress are their means, and any pair of numbers is in the order of the terminations.", "The slab's atoms weren't shaken in DFT, so any distortion that orders the orbitals at the face may have been missed. In our tests with a U on six faces whose ions have a choice of orbitals, shaking lowered two surface energies, by 12 and 23%.", "The slab is bare and stoichiometric. A learned potential (PET-OMat, with Tb for Gd) chose its cut and starting positions, from which r²SCAN relaxed it, with its middle held. A reconstruction may have been missed.", "The remaining notes are on the crystal's structure and ground state.", "The gap in r²SCAN is typically 20 to 30% too narrow, by our tests.", "r²SCAN can choose the wrong magnetic order, or give one to a crystal that really has none."], "caution": "The crystal's structure or ground state is in some doubt; see the notes after the results.", "values": {"mean_surface_energy_J_per_m2": 1.01, "ionisation_energy_eV": [5.89, 5.87], "electron_affinity_eV": [1.77, 1.76], "ionisation_energy_hse06_eV": [6.67, 6.66], "electron_affinity_hse06_eV": [1.37, 1.36], "filled_surface_states_above_valence_top_eV": 0.45, "empty_surface_states_below_conduction_bottom_eV": 0.35, "mean_tensile_surface_stress_averaged_over_directions_N_per_m": 0.7, "outer_atoms_move_out_from_slab_middle_A": [{"O": -0.09}, {"O": -0.1}], "moment_within_spheres_of_topmost_atoms_μB": [{"Gd": 6.82}, {"Gd": 6.82}], "their_moment_within_spheres_in_the_crystal_μB": [{"Gd": 6.85}, {"Gd": 6.85}]}, "structure": {"cell": {"a": 10.723, "b": 10.728, "c": 10.736}, "sites": [["Gd", "4a", 0.0322, 0, 0.25], ["Gd", "4b", 0.25, 0.4686, 0], ["Gd", "4b", 0.25, 0.9676, 0], ["Gd", "4c", 0, 0.25, 0.0316], ["Gd", "4c", 0, 0.25, 0.5331], ["Y", "4a", 0.5329, 0, 0.25], ["Y", "8d", 0.2488, 0.2498, 0.7507], ["O", "8d", 0.1088, 0.3497, 0.8779], ["O", "8d", 0.1113, 0.1528, 0.3788], ["O", "8d", 0.1195, 0.1092, 0.6536], ["O", "8d", 0.1216, 0.3893, 0.1522], ["O", "8d", 0.1518, 0.3792, 0.6122], ["O", "8d", 0.1525, 0.1214, 0.1103]], "relaxed_in": "r²SCAN", "starting_structure": "a calculated one from the Materials Project", "slab": {"atoms": 240, "thickness_A": 18.6, "surface_cell": {"a": 15.17, "b": 15.17, "gamma": 60.0}}}, "ground_state": {"method": "r²SCAN", "program": "dft", "energy_above_hull_meV_per_atom": 0, "magnetic_order": "ferrimagnetic", "kind_of_order_is_decided_in_this_method": false}, "notes_on_the_results": {"notes": ["The remaining notes are on the crystal's structure and ground state.", "The magnetic order is undecided, since the lowest states are too close to rank with confidence."]}, "run_times": {"this_property": ["The learned potential PET-OMat, first guess at the structure, which DFT may not use (40 atoms): 17 s on 4 vCPUs (Intel Xeon).", "The learned potential PET-OMat, screening and relaxations of candidate slabs, 4 runs: from 82 s (at most 96 atoms, 1 face) to 5.1 min (at most 200 atoms, 7 faces) on 16 vCPUs (AMD EPYC), summing to 12 min.", "r²SCAN single point, 22 runs (spin-polarised): from 27 s (40 atoms, 36 k-points) to 12 min (160 atoms, 4 k-points, cell with vacuum) on 16 vCPUs, summing to 88 min.", "r²SCAN single point (40 atoms, 32 k-points, spin-polarised): 2.7 min on 4 vCPUs (Intel Xeon Platinum 8259CL).", "r²SCAN relaxation in a fixed cell, 9 runs (4 k-points, spin-polarised, cell with vacuum): from 70 s (80 atoms, 5 steps) to 8.3 min (160 atoms, 5 steps) on 16 vCPUs (AMD EPYC), summing to 32 min.", "r²SCAN relaxation in a fixed cell (240 atoms, 4 k-points, spin-polarised, cell with vacuum, 5 steps): 12 min on 32 vCPUs (Intel Xeon).", "r²SCAN single point with band energies (240 atoms, 4 k-points, bands at 14 k-points, spin-polarised, cell with vacuum): 25 min on 32 vCPUs (Intel Xeon).", "r²SCAN single point with band energies (40 atoms, 2×2×2 k-mesh, bands at 1 k-point, spin-polarised): 57 s on 4 vCPUs (AMD EPYC).", "r²SCAN single point with band energies, 5 runs (spin-polarised): from 22 s (40 atoms, 16 k-points, bands at 1 k-point) to 9.6 min (120 atoms, 9 k-points, bands at 14 k-points, cell with vacuum) on 16 vCPUs (AMD EPYC), summing to 35 min.", "HSE06 single point with band energies (40 atoms, 2×2×2 k-mesh, bands at 3 k-points, spin-polarised): 66 s on 32 vCPUs (AMD EPYC).", "HSE06 single point, 5 runs (spin-polarised, cell with vacuum): from 4.5 min (80 atoms, 4 k-points) to 6.8 min (160 atoms, 1 k-point) on 16 vCPUs (AMD EPYC), summing to 27 min.", "Together these used 73 vCPU-hours.", "These runs were for 5 cuts of its faces together."]}}